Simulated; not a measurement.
{"formula": "Fe2MnSi", "space_group": "P4/mmm", "property": "magnetocrystalline anisotropy and orbital moments", "method": {"name": "r²SCAN with spin–orbit coupling, in the projected form, by second variation, summed by tetrahedra, without the spins' canting", "program": "dft", "known_error": "On 20 ferromagnetic metals in our tests, given their measured structures and orders, it had the measured easy direction for 16 and the anisotropy constant within a factor of two for 10, but another order can reverse its sign. r²SCAN has no unique form for spins that can tilt. On 60 random magnets with small cells, in the DFT code but with smearing, older PAW data and coarser k-meshes, the spin–orbit part in its multicollinear form, which we trust less, differed from the projected form's by a median of 21%, and had the other sign for 6."}, "notes": ["The anisotropy is for 0 K, and includes the dipolar energy. We haven't tested the orbital moments against measurements.", "The remaining notes are on the crystal's structure and ground state.", "r²SCAN puts the magnetic metals Cr, Fe and Co too low in energy beside many of their compounds, so one that has been made can seem unstable, most of all where that element is among its competing phases.", "r²SCAN can give a metal moments that are too large, or that the real one lacks, and can choose the wrong order."], "values": {"anisotropy_constant_MJ_per_m3": -1.08, "anisotropy_energy_meV_per_magnetic_atom": -0.1, "easy_plane_at_right_angles_to": "c", "direction_is_clear_of_the_k_point_error": true, "field_that_turns_it_out_of_the_plane_T": 1.5, "spin_magnetisation_T": 1.81, "orbital_moments_μB": {"spins along c": {"Fe": 0.045, "Mn": 0.013}, "spins along a": {"Fe": 0.05, "Mn": 0.021}}}, "measured": ["Measured on MnFe2Si (Fm-3m): saturation moment per atom 0.625 μB (isothermal magnetization at 100 K).", "Measured on Fe2MnSi (L2_1, Fm-3m): saturation moment per atom 0.583 μB.", "Measured on MnFe2Si (Fm-3m): saturation moment per atom 0.4625 μB (2 K, spontaneous magnetization)."], "structure": {"cell": {"a": 3.536, "c": 3.724}, "sites": [["Fe", "2e", 0, 0.5, 0.5], ["Mn", "1a", 0, 0, 0], ["Si", "1c", 0.5, 0.5, 0]], "relaxed_in": "r²SCAN", "starting_structure": "a calculated one from the Alexandria database"}, "ground_state": {"method": "r²SCAN", "program": "dft", "energy_above_hull_meV_per_atom": 41, "magnetic_order": "ferromagnetic"}, "notes_on_the_results": {"notes": ["Spin–orbit coupling is added to the collinear state by second variation. In r²SCAN the spin moments within atomic spheres are Fe 2.44, Mn 2.70, Si −0.20 μB. The magnetic atoms are taken to be those of Fe and Mn.", "The spins lie in the plane at right angles to c. Along c they cost 0.105 meV per magnetic atom more, so K = −1.08 MJ/m³, to within about 0.03 from the k-points and how they are summed.", "In meV per magnetic atom, the energy along a less that along c is made of −0.102 from spin–orbit coupling in second variation with smearing, −0.005 from removing the smearing and +0.003 from the dipolar fields between the atoms (without a sample's shape). Half the change in each element's spin–orbit energy is Fe −0.019, Mn −0.080, Si −0.001. That splits what two elements cause together equally between them, and would add up to the first part if second order were exact.", "Orbital moments are means over a site's atoms, projected on orthogonalised (Löwdin) atomic orbitals, in second variation, and positive where parallel to the atom's spin.", "As a magnet it has no easy axis, and so no magnetic hardness.", "The dipolar part is summed over the spin density of the run without spin–orbit coupling. It leaves out each atom's field on itself, taking an atom to be all the points that lie nearest to it.", "In its projected form, r²SCAN sees the spin density only along the direction that is being tested, so a tilt of the spins away from that direction has no exchange field. Symmetry lets the spins cant when they lie along some of these directions. The projected form leaves out the energy of that canting, which can exceed the whole anisotropy, and reverse its sign.", "The finest k-mesh has 6,912 points. The directions' energies are summed on it by tetrahedra, which have no smearing but converge more slowly with the k-mesh. The density, the spin and orbital moments and the elements' shares have a Gaussian smearing of 0.1 eV. The PAW data and the cutoff, of 561 eV, are the defaults of the DFT code."]}, "run_times": {"this_property": ["r²SCAN single point (4 atoms, 864 k-points, spin-polarised): 11 s on 4 vCPUs (Intel Xeon).", "NumPy and SciPy, dipolar sum over the spin density: 2 s on 4 vCPUs (Intel Xeon).", "r²SCAN single point with force-theorem magnetic anisotropy, continued from the converged state (4 atoms, 864 k-points, 6,912-point k-mesh for the non-self-consistent bands, spin-polarised): 88 s on 4 vCPUs (Intel Xeon).", "Together these used 6.7 vCPU-minutes."]}}